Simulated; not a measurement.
{"formula": "Nb3Fe3N", "space_group": "Fd-3m", "property": "surface energy and work function", "of": {"face": "(1 0 0)", "termination": "half a plane of Nb, with Nb at 0.68 Å beneath it as cut"}, "method": {"name": "r²SCAN on a slab", "program": "dft", "known_error": "In our r²SCAN tests on four faces of Fe and Ni, work functions were 0.25 to 1.0 eV too low, and Fe's mean surface energy matched measurement; other magnets' are untested."}, "notes": ["The slab was started in the crystal's magnetic order, and no other was tried at the face.", "The surface stress is rough: in our test on one face of a metal, it went from 0.8 to 1.9 N/m with the mesh and the thickness.", "The moments are sizes, for each element's outermost atoms, however deep those lie. Each is within a sphere whose radius is about 0.4 of its atom's shortest bond, so a change in that bond at the face changes the value by that alone.", "The cut leaves half of one plane on each side, and a face that ends in a whole plane can have very different values.", "The cut breaks 30.6 Nb–Fe (2.76 to 2.93 Å), 24.4 Nb–Nb (3.02 to 3.08 Å), 12.2 Fe–Fe (2.45 to 2.58 Å) and 6.1 Nb–N (2.16 Å) bonds per nm², for the two new faces together.", "The slab is bare and stoichiometric. A learned potential (PET-OMat) chose its cut and starting positions, from which r²SCAN relaxed it. A reconstruction may have been missed, and no other thickness was tried.", "The remaining notes are on the crystal's structure and ground state.", "r²SCAN can give a metal moments that are too large, or that the real one lacks, and can choose the wrong order."], "values": {"surface_energy_J_per_m2": 3.01, "work_function_eV": 3.44, "tensile_surface_stress_averaged_over_directions_N_per_m": 1.1, "outer_atoms_move_out_from_slab_middle_A": {"Nb": -0.32}, "moment_within_spheres_of_topmost_atoms_μB": {"Fe": 2.93}, "their_moment_within_spheres_in_the_crystal_μB": {"Fe": 2.74}}, "structure": {"origin_choice": 2, "cell": {"a": 11.442}, "sites": [["Nb", "48f", 0.4348, 0.125, 0.125], ["Fe", "16c", 0, 0, 0], ["Fe", "32e", 0.2048, 0.2048, 0.2048], ["N", "16d", 0.5, 0.5, 0.5]], "relaxed_in": "r²SCAN", "starting_structure": "a calculated one from the Materials Project", "slab": {"atoms": 56, "thickness_A": 11.4, "surface_cell": {"a": 8.09, "b": 8.09, "gamma": 90.0}}}, "ground_state": {"method": "r²SCAN", "program": "dft", "energy_above_hull_meV_per_atom": 0, "magnetic_order": "ferromagnetic"}, "notes_on_the_results": {"notes": ["Another cut of this face gives 2.9 J/m², as the mean of its two sides.", "Another cut of this face gives 2.98 J/m², as the mean of its two sides."]}, "run_times": {"this_property": ["The learned potential PET-OMat, first guess at the structure, which DFT may not use (28 atoms): 11 s on 4 vCPUs (Intel Xeon).", "The learned potential PET-OMat, screening and relaxations of candidate slabs, 3 runs (at most 96 atoms): from 68 s (1 face) to 2.1 min (4 faces) on 16 vCPUs (AMD EPYC), summing to 4.6 min.", "r²SCAN relaxation in a fixed cell, 6 runs (spin-polarised, cell with vacuum): from 2.3 min (56 atoms, 25 k-points, 7 steps) to 12 min (84 atoms, 20 k-points, 6 steps) on 16 vCPUs (AMD EPYC), summing to 30 min.", "r²SCAN single point, 3 runs (spin-polarised): from 13 min (28 atoms, 588 k-points) to 33 min (28 atoms, 490 k-points) on 4 vCPUs, summing to 75 min.", "r²SCAN single point, 6 runs (spin-polarised): from 2.3 min (56 atoms, 49 k-points, cell with vacuum) to 8.7 min (84 atoms, 35 k-points, cell with vacuum) on 16 vCPUs (AMD EPYC), summing to 27 min.", "Together these used 21 vCPU-hours.", "These runs were for 6 cuts of its faces together."]}}